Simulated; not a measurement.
{"formula": "Pd8Zn2P", "space_group": "P4/mmm", "property": "optical response and colour of a metal", "method": {"name": "r²SCAN", "program": "dft", "known_error": "In our tests on 21 metals, its reflectance near 633 nm missed the measured one by 4 percentage points in the median, but by 19 to 28 in copper, TiN and AuAl₂, and in an earlier test by 38 in VN."}, "notes": ["The spectrum is that of independent particles, without local fields or spin–orbit coupling. The free electrons' damping isn't calculated, but taken as 0.1 eV. The transitions between bands are smeared by 0.1 eV, and their lifetimes, which would smooth peaks and dips, are left out.", "A reflectance is a flat surface's at normal incidence, and the colour is that of its mirror reflection in daylight. They and ε are means over polarisations. The film is free-standing and has that mean ε, and the sunlight is AM1.5G. The sphere is far smaller than the wavelength, and a value for a range is a mean over photon energy.", "The lowest plasmon is taken as the first energy at which ε₁ rises through zero with an ε₂ under 2, or under 5 if that zero is sharp."], "values": {"unscreened_plasma_energy_of_free_electrons_eV": 4.45, "least_unscreened_plasma_energy_over_polarisations_eV": 4.27, "polarisation_of_plasmon_and_onset": "none, as they are those of the mean ε", "lowest_plasmon_eV": null, "interband_onset_eV": null, "reflectance_percent": {"450 nm": 57, "550 nm": 61, "633 nm": 63, "650 nm": 63}, "permittivity_at_633_nm": {"ε1": -7.6, "ε2": 24}, "interband_ε2": {"0.5 eV": 79, "0.75 eV": 38, "1 eV": 31, "1.25 eV": 31, "1.5 eV": 30, "2 eV": 22, "3 eV": 12, "5 eV": 5.2}, "plasmonic_quality_−ε1/ε2_at_633_nm": 0.32, "colour_CIELAB": {"L*": 82, "a*": 1, "b*": 4, "C*": 4}, "sunlight_absorbed_by_an_opaque_piece_percent": 37, "daylight_through_a_10_nm_film_percent": 22, "width_of_hyperbolic_range_eV": 0.0, "absorption_of_a_small_sphere_in_water_um2_per_um3": {"400 to 700 nm": 16, "700 to 1350 nm": 4.7}, "mean_interband_ε2_from_800_to_2500_nm": 37}, "structure": {"cell": {"a": 3.884, "c": 10.692}, "sites": [["Pd", "2e", 0, 0.5, 0.5], ["Pd", "2g", 0, 0, 0.3173], ["Pd", "4i", 0, 0.5, 0.1317], ["Zn", "2h", 0.5, 0.5, 0.3182], ["P", "1a", 0, 0, 0]], "relaxed_in": "r²SCAN", "starting_structure": "a calculated one, made by putting other elements into a structure from the Materials Project or the Crystallography Open Database and relaxing it with the learned potential PET-OMat"}, "ground_state": {"method": "r²SCAN", "program": "dft", "energy_above_hull_meV_per_atom": 26, "magnetic_order": "none"}, "notes_on_the_results": {"notes": ["The free electrons' plasma energy is 4.45 eV (4.5 across c and 4.3 along c). The mean ε₁ first rises through zero at 6.28 eV, but with an ε₂ of 3.9 that is too damped to count as a plasmon. With such a loss a zero counts only if its width is under a fifth of its energy, and this one's width is more than that energy. The mean ε has no plasmon up to 24 eV.", "The mean ε₂ of the transitions between bands is already over 1 at 0.3 eV, the lowest energy that is looked at, so no onset is given.", "The absorption of a small sphere of it in water has no strong, clear peak between 0.5 and 5 eV, but rises to 89 μm² per μm³ by 5 eV. The sphere's plasmon needs ε₁ near −3.5 and a small ε₂.", "From 5.85 eV to 6.40 eV, ε₁ is negative for one polarisation and positive for another. But to count as hyperbolic it has to be larger in size than ε₂ in both, and no such range is 0.05 eV wide. Within that stretch it comes nearest at 6.20 eV, where ε is −0.30 + 3.9i across c and 0.32 + 4.1i along c."]}, "run_times": {"this_property": ["r²SCAN single point with independent-particle optics (11 atoms, 384 k-points, 192-point k-mesh for the optics, 178 bands, k·p interpolation between the k-points): 1.9 min on 4 vCPUs (AMD EPYC)."]}}